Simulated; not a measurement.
{"formula": "Cu2CdSnS4", "space_group": "Pmn2_1", "property": "point defect", "of": {"defect": "F on S's site", "site": ["S", "2a", 0, 0.3235, 0.8981]}, "method": {"name": "r²SCAN supercell at one k-point, searched from several starting structures in PBEsol, corrected for its size, and set against HSE06's band edges", "program": "VASP 6.6.1, with our DFT code for the band edges and the permittivity, and pydefect 0.10.1 for the correction"}, "notes": ["Charges from +1 to −1 were calculated, in a supercell of 64 atoms whose images lie 12.2 Å apart. There, at one mean-value k-point, away from Γ, VASP relaxed 13 defect structures with PBEsol, and then, with r²SCAN, the best at each charge that the defect held. A relaxation stops, often at its first step in the second functional, once it is predicted to gain under 4 meV more in the first or 8 meV in the second, and that gain is counted. One that runs out of steps may have up to 50 meV left. The size correction (after Kumagai and Oba) uses a static permittivity of 10.8 to 11.8 by axis, from our DFT code's perturbation theory with r²SCAN. That functional gives this crystal a direct gap of only 0.33 eV, so the permittivity is a rough one, from a coarse k-mesh that avoids the points of high symmetry. Of three sites it is on the one that is lowest at a charge of +1, by 0.02 and 0.20 eV in PBEsol. Its other charges were started only there, and on another site its levels may differ.", "F₂ is taken as no richer than at 1000 K and 1 bar, and all else is at 0 K.", "Only the nearest neighbours are listed, so longer bonds may be left out.", "The remaining notes are on the crystal's structure and ground state.", "r²SCAN puts Cu's and Ag's filled d levels too high, so such a compound's gap is typically 0.6 to 1.1 eV too narrow, and can close."], "caution": "Some of these results are doubtful; see the notes after them.", "values": {"host_band_gap_eV": 1.13, "stable_charges": null, "transition_levels": [{"charges": "+1/0", "above_valence_band_eV": null, "below_conduction_band_eV": null}, {"charges": "0/-1", "above_valence_band_eV": null, "below_conduction_band_eV": null}], "formation_energy_with_fermi_level_at_valence_band_top_eV": {"+1": 0.47, "0": null, "-1": 2.33}, "formation_energy_with_fermi_level_in_mid_gap_eV": null, "growth_for_these_energies": {"favours_the_defect": "most", "chemical_potentials_from_elements_at_0_K_eV": {"F": -3.53, "S": -0.84}, "in_equilibrium_with": ["the phases into which the crystal would decompose, in its place", "elemental Cu", "solid SnS from the Materials Project", "solid Cu₃SnS₄ from Alexandria", "solid SnF₂ from the Materials Project"]}, "unpaired_electrons": {"+1": 0, "0": 1, "-1": 0}}, "structure": {"cell": {"a": 7.853, "b": 6.719, "c": 6.43}, "sites": [["Cu", "4b", 0.2504, 0.1677, 0], ["Cd", "2a", 0, 0.3335, 0.5015], ["Sn", "2a", 0, 0.6737, 0.9994], ["S", "2a", 0, 0.3235, 0.8981], ["S", "2a", 0, 0.6951, 0.3787], ["S", "4b", 0.257, 0.1477, 0.3573]], "relaxed_in": "r²SCAN", "starting_structure": "a guess, made by putting other elements into a known structure and scaling its cell"}, "ground_state": {"method": "r²SCAN", "program": "our DFT code", "energy_above_hull_meV_per_atom": 9, "magnetic_order": "none"}, "notes_on_the_results": {"notes": ["Aligned by the mean electrostatic potential, HSE06's valence-band top lies 0.66 eV below r²SCAN's, and its conduction-band bottom 0.13 eV above r²SCAN's, whose gap is 0.35 eV with the supercell's settings. These values leave out spin–orbit coupling, which narrows the ground state's gap by 0.02 eV. Unless it is said below, a deep level stays put while those edges move, so its depth changes by that edge's shift.", "At a charge of +1, it has 1 Sn at 2.04 Å and 1 Cd at 2.35 Å, where S had 2 Cu at 2.32 Å, 1 Sn at 2.44 Å and 1 Cd at 2.55 Å (of which 2 Cu are now 3.42 to 3.47 Å away), and lies 0.8 Å off the site. At a charge of −1, it has 1 Cd at 2.17 Å, 1 Cu at 2.19 Å and 1 Sn at 2.56 Å, where S had 2 Cu at 2.32 Å, 1 Sn at 2.44 Å and 1 Cd at 2.55 Å (of which 1 Cu is now 3.77 Å away), and lies 1.1 Å off the site. At a charge of 0 the defect has the localised electron. 19% of its orbital is on one Sn, with 26% in all on three S and 14% in all on two Cu nearby. The Sn's bond to F, of 2.04 Å, lengthens by 0.14 Å, and its 3 bonds to S, of 2.39 to 2.43 Å, lengthen by between 0.13 and 0.19 Å. The Sn moves 0.33 Å relative to those neighbours.", "These energies put the crystal 9 meV per atom above its competing phases of other formulas, which is within the functional's error, so it is taken as level with them, which narrows the chemical potentials' range or fixes them.", "The following capture's numbers are only for information, and aren't settled, since the energy of one of its two charges isn't. At a charge of 0 the defect can capture a hole from the valence-band top, which frees 0.91 eV. The atoms then move, by 5.9 amu^½ Å in mass-weighted distance, and give 0.35 eV to phonons, so the emission peaks at 0.56 eV. By the forces that set off that motion, the phonons' mean energy is 18 meV, and so the Huang–Rhys factor is 20. That makes the band 0.19 eV wide at half its height in the cold, and 0.32 eV at 300 K. The two states' parabolas cross 0.23 eV up, which is the classical barrier to capture without light. Any error in HSE06's gap passes into these energies.", "At a charge of 0 the electron is loosely trapped. In our tests such ones came out up to 1.1 eV deeper than in HSE06, so that charge's energy and levels aren't settled. That charge may be the lowest in mid-gap, so the energy there isn't settled.", "These numbers aren't settled, and are only for information. The charges that came out stable are +1, 0 and −1. With the Fermi level at the valence-band top, the formation energy came out at 1.38 eV at a charge of 0. A localised carrier's energy is from an orbital of the distorted cell without it, and moves with its band edge from r²SCAN to HSE06. Counted from the valence-band top, the runs put the level (+1/0) at 0.91 eV and the level (0/−1) at 0.96 eV. In mid-gap the formation energy came out at 1.03 eV.", "Another form of this crystal is 3 meV per atom lower, so this one may be unstable to a distortion that this supercell can't hold."], "on_the_method": {"known_error": "Twenty donors' levels were 0.15 eV from measured ones on average, but the seven deeper than 0.1 eV were 0.4 off and the worst 1.4; formation energies were 0.5 eV off for Schottky and Frenkel pairs, nearly all in halides, and a like calculation of neutral oxygen vacancies was 0.8 eV off."}}, "run_times": {"this_property": ["Our DFT code, r²SCAN single point (16 atoms, 36 k-points): 21 s on 4 vCPUs (Intel Xeon).", "Our DFT code, HSE06 single point with band energies (16 atoms, 54 k-points, bands at 1 k-point): 5.2 min on 16 vCPUs (Intel Xeon).", "Our DFT code, r²SCAN single point with band energies (16 atoms, 64 k-points, bands at 4 k-points): 25 s on 4 vCPUs (Intel Xeon).", "Our DFT code, r²SCAN DFPT permittivity and Born charges with their ground state (16 atoms, 36 k-points): 6.5 min on 16 vCPUs (Intel Xeon).", "Our DFT code, r²SCAN DFPT Γ-point phonons with their ground state (16 atoms, 36 k-points): 57 min on 16 vCPUs (Intel Xeon).", "pydefect, finite-size charge corrections, 17 runs: 2 s each on 4 vCPUs, summing to 34 s.", "Its runs, timed or not, include those on the perfect crystal, and any on an element, but not those behind its hull of competing phases."]}}